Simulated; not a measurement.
{"formula": "RbTl2PaTe4", "space_group": "P2/m", "property": "spin–orbit splittings at the band edges", "method": {"name": "r²SCAN with spin–orbit coupling", "program": "dft", "known_error": "In our tests on 11 semiconductors with no atom heavier than tellurium, r²SCAN's split-off energies were typically 5% under the measured ones (in Carrier and Wei, arXiv:cond-mat/0403409), while its gaps are usually too narrow, and its spin splittings have had only one test against measurement (Sakano et al., arXiv:1205.3005)."}, "notes": ["The bands, and so the gap, were made self-consistent with spin–orbit coupling, with no atom moved.", "The crystal has an inversion, which with time reversal keeps every level twofold, so no band's spins are split.", "Coordinates of k are in the reciprocal axes of the conventional cell.", "The remaining notes are on the crystal's structure and ground state.", "Few compounds of Pa have been made, so a missing competing phase is likelier than usual.", "The ground state's two gaps alone don't show whether spin–orbit coupling has inverted the bands.", "With spin–orbit coupling a gap in r²SCAN+rVV10 is usually too narrow, unless the bands are inverted, so it needn't be nearer the real one than the gap without."], "caution": "Some of these results are doubtful; see the notes after them.", "values": {"r²SCAN_gap_without_the_coupling_eV": 0.39, "r²SCAN_gap_with_the_coupling_eV": 0.16, "valence_top_at": "zone-boundary point k = (0.5, 0, 0)", "conduction_bottom_at": "zone-boundary point k = (0.5, 0.5, −0.5)", "valence_spin_splitting_meV": 0, "valence_spin_splitting_coefficient_α_eV_Å": 0, "conduction_spin_splitting_meV": 0, "conduction_spin_splitting_coefficient_α_eV_Å": 0}, "structure": {"cell": {"a": 8.249, "b": 4.57, "c": 8.447, "beta": 107.63}, "sites": [["Rb", "1a", 0, 0, 0], ["Tl", "1e", 0.5, 0.5, 0], ["Tl", "1g", 0.5, 0, 0.5], ["Pa", "1f", 0, 0.5, 0.5], ["Te", "2m", 0.2185, 0, 0.7054], ["Te", "2n", 0.2293, 0.5, 0.2951]], "relaxed_in": "r²SCAN+rVV10", "starting_structure": "a calculated one from the Alexandria database"}, "ground_state": {"method": "r²SCAN+rVV10", "program": "dft", "energy_above_hull_meV_per_atom": 50, "magnetic_order": "none"}, "notes_on_the_results": {"notes": ["In so narrow a gap the coupling may have inverted the bands, which this calculation doesn't check.", "Without the coupling, the conduction edge at the zone-boundary point k = (0.5, 0.5, −0.5) has three levels within 328 meV. With it, the second pair of levels there lies 437 meV higher than the first, and the third 660 meV higher. The closest fit to one threefold level has a split-off energy of 499 meV. That doesn't count as a value, since they may be unrelated f levels of Pa.", "Without the coupling, the valence edge isn't a threefold level that lies clear of the other bands, so it gets no split-off energy.", "The remaining notes are on the crystal's structure and ground state.", "In r²SCAN+rVV10, a gap as narrow as this crystal's is often half the real one, or less."]}, "run_times": {"this_property": ["r²SCAN single point, 2 runs (8 atoms): 12 s (32 k-points) and 27 s (120 k-points) on 4 vCPUs (Intel Xeon).", "r²SCAN single point with band energies (8 atoms, 80 k-points, bands at 138 k-points): 31 s on 16 vCPUs (Intel Xeon).", "r²SCAN single point with band energies (8 atoms, 80 k-points, bands at 21 k-points): 28 s on 4 vCPUs (Intel Xeon).", "r²SCAN+SOC single point with band energies (8 atoms, 54 k-points, with a search for the band edges over many further k-points): 20 s on 16 vCPUs (Intel Xeon).", "Together these used 18 vCPU-minutes."]}}